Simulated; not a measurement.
{"molecule": "S(OH)2", "what": "The cross section and rate for the ionisation of dihydroxosulfur by electrons, with its polarisability, in the gas", "formula": "H2O2S", "ligands": {"OH": "hydroxo"}, "about": "Each species is calculated as one molecule in vacuum, in its lowest form found. Molecules are chosen to fill series, and some have never been made.", "series": ["The ions of M(OH)2, in the gas", "The ions of S(OH)X, in the gas", "The ions of SX2, in the gas", "The ions of S(OH)₂₋ₙ(OEt)ₙ, in the gas", "The ions of S(OH)₂₋ₙ(OiPr)ₙ, in the gas", "The ions of S(OH)₂₋ₙ(OtBu)ₙ, in the gas"], "method": {"structure": "The lowest form found of the neutral, a singlet, from starts that the learned potential OrbMol-v2 proposed. It was relaxed in ωB97X-D3(BJ), in PySCF.", "cross_section": "The binary-encounter-Bethe (BEB) model of Kim and Rudd (Phys. Rev. A 50, 3954), a formula with no fitted constant, on the binding and kinetic energies of Hartree–Fock orbitals from PySCF 2.15.1. Those are in def2-TZVP. The level with the largest share (95%) of the orbital that ωB97X-D3(BJ)'s ion lacks is moved to ωB97M-V's vertical ionisation energy, as is any that lies above that, and the others keep Hartree–Fock's energies, which are often too deep. The rates depend strongly on those levels, so they're rougher than the peak. It's the total over all the ions that a collision gives, but leaves out excitation followed by autoionisation. Orbitals of like energies are listed together. Atoms beyond Ne have that basis uncontracted, and SBKJC core potentials, after Huo and Kim (Chem. Phys. Lett. 319, 576). Ionisation from those cores is left out.", "on_G₀W₀'s_levels": "The same sum, on ωB97X-D3(BJ)'s orbitals in that basis, with their binding energies from PySCF's G₀W₀ (density-fitted, by analytic continuation), and with no level moved. Each estimates a band of the photoelectron spectrum, without spin–orbit coupling, though beyond about 20 eV a real band often breaks up into satellites. Levels that DFT puts deeper than 40 eV only keep DFT's energies, and are marked so. A level's make-up is Löwdin's, in the free atoms' orbitals.", "dipole_and_polarisability": "ωB97M-V without its VV10 term, in PySCF, with all electrons in x2c-TZVPPall and diffuse functions. The polarisability is the electronic part alone, from the dipole in small static fields."}, "checks_against_measurements": ["On 13 measured peak cross sections of main-group molecules (etchants, CO2 and halides of Si, Ga, Ge and Sn), BEB on Hartree–Fock's levels is off by a mean of 1.54 Å² (20.6%), and it misses the limits that were set beforehand (20% in values, 50% in their differences, and 85% of those with the right sign). Its mean signed error is -9.8%, and its largest is 3.71 Å². Its differences between related molecules are 38% off, and 10 of the 11 that are clearly not zero have the right sign. On those 13, BEB on G₀W₀'s levels is off by 22.7%, and misses the limits too. On 7 more (alcohols, oxides of nitrogen and C2H2), which are too few to judge, the two are off by 12.5% and 20.6%, or 16.1% and 19.5% with a rough value for SiMe4.", "The rates, and the cross sections away from the peak, aren't checked.", "On 240 measured photoelectron bands up to 20 eV, of 50 small closed-shell molecules with no metal (matched in order), G₀W₀ is off by a mean of 0.24 eV (1.6%) and at most 1.0 eV, which passes the limit of 3% that was set beforehand. On 58 measured first bands of closed shells, many with heavy atoms, G₀W₀ is off by a mean of 0.15 eV (1.3%) and at most 0.5 eV, which passes the limit of 3% that was set beforehand. Radicals' aren't checked.", "On 16 measured polarisabilities (of hydrides, halides, three metallocenes and OsO4), ωB97M-V is off by a mean of 0.31 Å³ (3.6%), which passes the limit of 6% that was set beforehand, as do its trends. It had no case like this one, so this counts as unchecked."], "vertical_ionisation_energy_eV": {"ωB97M-V": 9.34, "PBE0-D3(BJ)": 9.23, "r²SCAN-D4": 9.08, "B2GP-PLYP-D3(BJ)": 9.28, "CCSD(T)": 9.39}, "Hartree–Fock_orbitals_[binding_eV,kinetic_eV,electrons]": [[9.7, 29.8, 2, "moved to the ionisation energy"], [13.4, 49.0, 2], [14.2, 65.1, 2], [16.8, 50.8, 2], [17.2, 52.5, 2], [18.0, 52.2, 2], [20.4, 47.1, 2], [25.2, 34.7, 2], [37.3, 72.8, 2], [38.7, 62.3, 2], [560.7, 794.5, 4]], "BEB_cross_section_Å²": {"10 eV": 0.105, "12 eV": 0.439, "15 eV": 0.987, "20 eV": 2.15, "30 eV": 4.2, "50 eV": 6.09, "70 eV": 6.65, "100 eV": 6.66, "200 eV": 5.52, "500 eV": 3.35, "1000 eV": 2.06}, "its_peak": {"eV": 84, "Å²": 6.72}, "BEB_rate_coefficient_for_Maxwellian_electrons_m³_per_s": {"kT = 2 eV": {"value": 2e-16, "with_the_methods'_highest_and_lowest_ionisation_energies": [2e-16, 2.4e-16]}, "kT = 3 eV": {"value": 1.4e-15, "with_the_methods'_highest_and_lowest_ionisation_energies": [1.4e-15, 1.6e-15]}, "kT = 5 eV": {"value": 8.5e-15, "with_the_methods'_highest_and_lowest_ionisation_energies": [8.4e-15, 9.1e-15]}, "kT = 10 eV": {"value": 4.3e-14, "with_the_methods'_highest_and_lowest_ionisation_energies": [4.3e-14, 4.5e-14]}}, "on_G₀W₀'s_levels": {"G₀W₀_levels_[binding_eV,kinetic_eV,electrons,make-up]": [[9.4, 32.1, 2, "82% S 3p"], [12.4, 54.1, 2, "71% O 2p"], [12.6, 66.0, 2, "98% O 2p"], [15.1, 52.2, 2, "76% O 2p"], [15.6, 52.0, 2, "71% O 2p, 21% S 3p"], [16.4, 48.6, 2, "56% O 2p"], [19.0, 48.0, 2, "67% O 2p"], [22.8, 36.7, 2, "45% S 3s, 38% O 2p"], [32.2, 73.4, 2, "73% O 2s"], [33.4, 60.9, 2, "63% O 2s"], [524.1, 793.9, 4, "100% O 1s", "DFT's"]], "BEB_cross_section_Å²": {"10 eV": 0.0932, "12 eV": 0.41, "15 eV": 1.1, "20 eV": 2.55, "30 eV": 4.82, "50 eV": 6.88, "70 eV": 7.46, "100 eV": 7.42, "200 eV": 6.11, "500 eV": 3.69, "1000 eV": 2.27}, "its_peak": {"eV": 82, "Å²": 7.52}, "BEB_rate_coefficient_for_Maxwellian_electrons_m³_per_s": {"kT = 2 eV": 2.1e-16, "kT = 3 eV": 1.6e-15, "kT = 5 eV": 9.7e-15, "kT = 10 eV": 4.9e-14}, "agreement": "Its first level, at 9.38 eV, is within 1% of ωB97M-V's vertical ionisation energy. Its peak is 12% above that on Hartree–Fock's levels, and its rate at kT = 3 eV is 10% above theirs."}, "in_ωB97M-V": {"dipole_moment_D": 0.61, "mean_polarisability_Å³": 4.85}, "atoms_in_ωB97X-D3(BJ)_Å": "S 0.000 0.000 0.000; O 0.056 0.412 -1.584; H -0.817 0.724 -1.853; O -0.586 -1.529 -0.030; H 0.144 -2.137 -0.199", "run_times": ["ωB97X-D3(BJ) relaxations of a neutral species, with its vibrations, and its single points in four functionals and with spin–orbit coupling, and its ions at that structure, its Hartree–Fock orbitals and its dipole in small fields, in PySCF (5 atoms): 78 s on 4 vCPUs (AMD EPYC).", "ωB97X-D3(BJ) single points of a neutral and its cation, with the neutral's Hartree–Fock orbitals and G0W0 levels, in PySCF (5 atoms): 23 s on 4 vCPUs (Intel Xeon)."]}